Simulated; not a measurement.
{"film": "amorphous MgSiO₃", "guest": "Li", "method": "Plane-wave PAW DFT in our DFT code, at Γ, in fixed periodic cells with one added atom of the guest. Many starts were proposed by a learned potential, and r²SCAN found every structure here, with a cutoff of 330 eV, coarse grids and a held total spin. Energies are single points at those structures, with a free spin and the program's search for lower electronic states, in r²SCAN, r²SCAN+rVV10 and PBEsol at 570 eV, and in HSE06 and DD-PBE0 at 510 eV. (The cutoffs are smooth, and the program's warnings quote their upper ends, 10% higher.) Another method may prefer another site, spin or path than r²SCAN's. DD-PBE0 is PBE0 with 1/ε∞ of exact exchange, here 0.4. A full shell with a wide gap was tested for a magnetic state only in r²SCAN. There is no spin–orbit coupling, and no thermal or zero-point term. A cell's highest filled and lowest empty Kohn–Sham levels are given where they lie at the guest, shifted for its images, which can put them outside the gap.", "cells": "The film is modelled by 5 periodic cells, with no surface, which were chosen from 8 for a low energy and a wide gap. They were quenched from the melt, with springs to keep hot anions from pairing: 5 by the learned potential NEP89, under 1 GPa, at a median of about 9 K/ps. The learned potential PET-MAD-S 1.6 then annealed each briefly and kept whichever of 210 or more local disturbances lowered it, and r²SCAN+rVV10 relaxed it to zero stress. This record uses 2 of them.", "check_against_measurements": "We found no measured energy of solution or charge level to check these against. Ten ions' bonds in silica, two silicate glasses and As₂Se₃ were a mean of 3.7% from those in X-ray absorption, and mostly too long, which missed our mark of 3%. The measured ions have compensating charges nearby, which these lack, and six are in a glass of another composition.", "known_errors": "Cells scatter by a median 0.14 eV, and in 10 trials another seed's first search moved the stablest energy by a mean of 0.15 eV (each about 6% of a typical one), and at worst by 0.65 eV. In cells four times as large, 9 energies at charge +1 moved by a mean of 0.02 eV (about 1%), 16 at +2 by 0.10 eV (2%), and 10 at higher charges by 0.25 eV (5%), and at worst by 0.53 eV. About a tenth of charged sites have a potential that is centred away from the guest, and can be further off. VASP's r²SCAN, at the same structures, differed from 21 energies of solution by a mean of 0.04 eV (1.5%). A search twice as hard found a site over 0.1 eV lower for 16 of 81 charges, and ended that much higher for 3. Real films have rarer and deeper sites, and other defects, than a few small cells do, and their density may differ.", "film_alone": {"atoms_in_a_cell": {"Mg": 22, "O": 66, "Si": 22}, "density_g_per_cm3": 2.81, "r²SCAN_permittivity_at_Γ_as_a_median_of_three_cells": {"static": 7.14, "optical": 2.53}, "gap_at_Γ_eV": {"r²SCAN": 4.49, "r²SCAN+rVV10": 4.39, "PBEsol": 3.8, "HSE06": 5.57, "DD-PBE0": 7.84}}, "definitions": "An energy of solution is that of moving one atom from its own crystal (bcc Li, relaxed in each semilocal method on a dense mesh), or from the vacuum, to the lowest site found in a cell. Any electrons go to or from the middle of that method's gap. A real contact sets another Fermi level, and each eV higher adds the charge × 1 eV, so a negative energy needn't mean that the metal dissolves. A charge is the whole cell's, and needn't be the guest's oxidation state. Its images are corrected by Kumagai and Oba's scheme. Charges from 0 to +1 were tried. A learned potential relaxed over 100 starts in a cell, in its voids and its bonds, and at each charge r²SCAN relaxed the lowest few and some others. The guest replaces no atom, so a slow reaction with the film could end lower. A charge has values only if r²SCAN leaves no loose electron, hole or spin in the film in at least half of the cells, though the film's own bonds may take up or give a pair of electrons. A level under 0 or over the gap lies in a band. Two of the film's atoms count as bonded up to 0.33 Å over their covalent radii's sum, unless both are Si, Ge, B or P and they share two or more N, O or C neighbours. A bond is listed as broken or made only if their distance also changes by over 0.5 Å, and a metal's contacts with metals, Si or Ge aren't listed.", "stablest_charge_at_mid-gap": {"r²SCAN": "+1", "r²SCAN+rVV10": "+1", "PBEsol": "+1", "HSE06": "+1", "DD-PBE0": "+1"}, "its_mean_energy_of_solution_eV": {"from_its_crystal": {"r²SCAN": -2.48, "r²SCAN+rVV10": -2.58, "PBEsol": -2.48}, "from_the_free_atom": {"r²SCAN": -4.06, "r²SCAN+rVV10": -4.2, "PBEsol": -4.16, "HSE06": -4.23, "DD-PBE0": -4.44}}, "references'_moments_μB": {"the_free_atom": 1.0}, "methods_agree_on": {"the_sign_from_its_crystal": true, "the_sign_from_the_free_atom": true}, "by_charge": {"+1": {"mean_from_its_crystal_eV": {"r²SCAN": -2.48, "r²SCAN+rVV10": -2.58, "PBEsol": -2.48}, "mean_from_the_free_atom_eV": {"r²SCAN": -4.06, "r²SCAN+rVV10": -4.2, "PBEsol": -4.16, "HSE06": -4.23, "DD-PBE0": -4.44}, "r²SCAN_lowest_sites": {"cell 1": {"from_its_crystal_eV": -2.28, "charge_correction_in_that_eV": 0.28, "film's_bonds_changed": "none", "neighbours_Å": "O 1.91, O 1.98, O 2.22, O 2.38", "guest's_Bader_charge_e": 0.92, "cell's_moment_μB": 0, "atoms_within_3.6_Å_of_the_guest_xyz": "O 0.04 0.43 1.86; O 1.54 -0.01 -1.23; O -2.11 0.38 -0.56; O 1.56 -1.59 0.84; Si 2.33 -1.24 -0.61; O -0.57 -2.67 -0.07; Si -0.59 1.83 2.25; O 1.08 2.69 -0.86; Si 0.53 -2.83 1.10; O 2.59 1.53 1.00; O -1.58 -1.63 -2.23; O -1.89 2.21 1.33; Mg 1.25 -0.76 2.85; Si -2.67 1.86 -0.01; Si -2.70 -0.51 -1.81; Si 1.70 2.80 0.66; O -0.14 -2.34 2.52; Mg 1.97 1.33 -2.55; O 0.48 2.99 1.75"}, "cell 2": {"from_its_crystal_eV": -2.68, "charge_correction_in_that_eV": 0.15, "film's_bonds_changed": {"broken": {"Mg–O": 9}, "made": {"Mg–O": 9}}, "neighbours_Å": "O 1.84, O 2.04, O 2.11", "guest's_Bader_charge_e": 0.92, "cell's_moment_μB": 0, "atoms_within_3.6_Å_of_the_guest_xyz": "O -1.81 -0.17 0.28; O 0.92 -0.29 1.79; O -0.08 2.10 0.22; O 1.00 -1.72 -1.85; Mg -2.03 1.66 1.07; O 0.85 1.51 -2.25; Si 0.17 2.63 -1.29; O 2.38 -1.92 0.31; Si 0.16 0.31 3.14; Si 2.18 -1.39 1.84; Si -2.84 -1.35 0.61; Si 1.46 -2.81 -0.73; O 0.18 -3.26 0.20; O -1.40 0.66 2.94; O 3.03 1.08 -0.96; Mg 1.09 2.91 1.66"}}}}, "charges_with_no_value": {"0": "In r²SCAN an electron lies in the film, away from the guest, in most or all of the cells."}, "doubts": ["Some of these results are doubtful; see the notes after them."], "notes_on_the_results": {"doubts": ["At charge +1 in cell 2, the film ends 0.36 eV lower in r²SCAN once the guest is taken out again, and that gain isn't counted."]}, "run_times": ["the guest's starting places, by geometry alone, 2 runs: 11 to 14 s each on 4 vCPUs (AMD EPYC).", "relaxations with a learned potential, and not DFT, 8 runs (111 atoms): 9 to 37 s each on one shared H100.", "relaxations at each charge, in r²SCAN at the searches' cutoff, in our DFT code, 2 runs (111 atoms): 459 to 609 s each on 8 vCPUs (AMD EPYC).", "single points in r²SCAN, then r²SCAN+rVV10, then PBEsol, with the search for lower states, in our DFT code, 4 runs (110 to 111 atoms): 44 to 115 s each on 8 vCPUs (AMD EPYC, Intel Xeon).", "single points in HSE06, then DD-PBE0, with the search for lower states, in our DFT code, 3 runs (110 to 111 atoms): 12 to 13 s each on one H200.", "single points in HSE06, then DD-PBE0, with the search for lower states, in our DFT code (111 atoms): 105 s on 16 vCPUs (AMD EPYC).", "relaxations of the film with the guest taken out, in r²SCAN at the searches' cutoff, in our DFT code, 2 runs (110 atoms): 41 to 113 s each on 4 vCPUs (AMD EPYC, Intel Xeon).", "relaxations at each charge, in r²SCAN at the searches' cutoff, in our DFT code: 4 s on 4 vCPUs (AMD EPYC).", "single points in r²SCAN, with the search for lower states, in our DFT code (110 atoms): 30 s on 8 vCPUs (AMD EPYC).", "the free atom in r²SCAN, in our DFT code (1 atoms): 29 s on 8 vCPUs (AMD EPYC).", "the free atom in r²SCAN+rVV10, in our DFT code (1 atoms): 35 s on 8 vCPUs (AMD EPYC).", "the free atom in PBEsol, in our DFT code (1 atoms): 17 s on 8 vCPUs (AMD EPYC).", "the free atom in HSE06, in our DFT code (1 atoms): 22 s on 8 vCPUs (AMD EPYC).", "the free atom in DD-PBE0, in our DFT code (1 atoms): 60 s on 8 vCPUs (AMD EPYC).", "the guest's own crystal, relaxed in r²SCAN, in our DFT code (1 atoms): 8 s on 8 vCPUs (AMD EPYC).", "the guest's own crystal, relaxed in r²SCAN+rVV10, in our DFT code (1 atoms): 10 s on 8 vCPUs (AMD EPYC).", "the guest's own crystal, relaxed in PBEsol, in our DFT code (1 atoms): 7 s on 8 vCPUs (AMD EPYC)."]}